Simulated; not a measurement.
{"formula": "NaAgOsCl6", "space_group": "P-31c", "property": "electric field gradients and quadrupole couplings", "method": {"name": "r²SCAN", "program": "dft", "known_error": "These runs use the DFT code's usual PAW data, as the ground state did."}, "notes": ["The gradients are for atoms at rest. Vzz is the tensor's principal value of largest size. A coupling is the size of eQVzz/h, for the isotope's tabulated quadrupole moment Q (Stone, IAEA, INDC(NDS)-0833, 2021).", "Spin–orbit coupling is left out, which can move the gradients at and beside Os. In our tests it moved some heavy elements' by next to nothing, and Bi's in Bi₂Se₃ by over half.", "We haven't compared a gradient at Os with measurement, so the known error doesn't cover it.", "The gradients are those of the magnetic state, whose order, uneven filling of the orbitals or slight distortion can give a site a gradient or an asymmetry that the structure's symmetry forbids. Where it makes a site's atoms differ, the largest is given. An NQR line leaves out the hyperfine field of that order, which would split it.", "The gradient at Os depends on how its open d shell is filled, which spin–orbit coupling, left out here, can change. In our tests on four salts of Fe with nearly degenerate d orbitals, the splittings were mostly 1.6 to 3 times too large.", "The remaining notes are on the crystal's structure and ground state.", "The magnetic orders were compared without spin–orbit coupling, which is strong on Os, and can change which is lowest.", "r²SCAN can choose the wrong magnetic order, or give one to a crystal that really has none."], "caution": "The crystal's structure or ground state is in some doubt; see the notes after the results.", "values": {"sites": {"Na": {"Vzz_1e21_V_per_m2": 0.33, "asymmetry": 0.36, "isotope": "23Na", "quadrupole_coupling_size_MHz": 0.83, "highest_NQR_line_MHz": 0.424}, "Ag": {"Vzz_1e21_V_per_m2": -2.39, "asymmetry": 0.35}, "Os": {"Vzz_1e21_V_per_m2": 35.8, "asymmetry": 0.12, "Vzz_axis": "at 44° to its shortest bond (to Cl)", "isotope": "189Os", "quadrupole_coupling_size_MHz": 745, "highest_NQR_line_MHz": 373}, "Cl": {"Vzz_1e21_V_per_m2": 19.0, "asymmetry": 0.24, "isotope": "35Cl", "quadrupole_coupling_size_MHz": 37.5, "highest_NQR_line_MHz": 18.9}}}, "structure": {"cell": {"a": 6.58, "c": 11.357}, "sites": [["Na", "2c", "1/3", "2/3", 0.25], ["Ag", "2b", 0, 0, 0], ["Os", "2d", "2/3", "1/3", 0.25], ["Cl", "12i", 0.0438, 0.3756, 0.6296]], "relaxed_in": "r²SCAN", "starting_structure": "a calculated one from the Alexandria database"}, "ground_state": {"method": "r²SCAN", "program": "dft", "energy_above_hull_meV_per_atom": 24, "magnetic_order": "antiferromagnetic"}, "notes_on_the_results": {"notes": ["The remaining notes are on the crystal's structure and ground state.", "A distortion to a lower symmetry strains the crystal by up to 0.6% and shifts atoms by up to 0.04 Å, which is averaged out in the structure that is given.", "Without a U, the gap in r²SCAN of a compound with moments on an open d shell can be several times too narrow."]}, "run_times": {"this_property": ["r²SCAN single point with electric field gradients (36 atoms, 54 k-points, spin-polarised): 2.8 min on 16 vCPUs (Intel Xeon)."]}}